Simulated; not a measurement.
{"formula": "C4H5AgN2", "space_group": "P2_1/c", "property": "band gap under pressure", "method": {"name": "r²SCAN+rVV10, from cells of slightly less and more volume with the shape and atoms relaxed, at 0 K", "program": "dft", "known_error": "In our tests of r²SCAN on nine mostly stiff crystals without moments, the gap's dE/d ln V was on average 1.0 eV from the measured one and its dE/dP 7 meV per GPa, though a soft crystal's error per GPa can be many times that."}, "notes": ["Its molecules, chains or layers are only weakly bound to one another, so the modulus, and any slope per GPa, is rough.", "The remaining notes are on the crystal's structure and ground state.", "The gap in r²SCAN+rVV10 is typically 20 to 30% too narrow, by our tests."], "values": {"gap_slope_with_pressure_meV_per_GPa": -160, "gap_slope_with_log_volume_eV": 2.91, "least_direct_gap_slope_with_log_volume_eV": 1.91, "hydrostatic_bulk_modulus_GPa": 18.3}, "structure": {"cell": {"a": 7.372, "b": 5.81, "c": 12.807, "beta": 121.6}, "sites": [["Ag", "2a", 0, 0, 0], ["Ag", "2b", 0.5, 0, 0], ["C", "4e", 0.1565, 0.0655, 0.2717], ["C", "4e", 0.2646, 0.5464, 0.8818], ["C", "4e", 0.2666, 0.7368, 0.2443], ["C", "4e", 0.308, 0.5442, 0.1842], ["N", "4e", 0.1581, 0.5724, 0.685], ["N", "4e", 0.3353, 0.746, 0.3643], ["H", "4e", 0.0805, 0.2317, 0.2492], ["H", "4e", 0.1595, 0.4795, 0.1054], ["H", "4e", 0.2975, 0.4918, 0.9704], ["H", "4e", 0.3848, 0.0973, 0.7482], ["H", "4e", 0.4125, 0.598, 0.1517]], "relaxed_in": "r²SCAN+rVV10", "starting_structure": "a measured one from the Crystallography Open Database"}, "ground_state": {"method": "r²SCAN+rVV10", "program": "dft", "energy_above_hull_meV_per_atom": 194, "band_gap_eV": 3.72, "magnetic_order": "none"}, "notes_on_the_results": {"notes": ["With 2% less and more volume (steps of 0.02 in ln V), and the shape and atoms relaxed, the pressure changes by +0.39 and −0.34 GPa, which is a bulk modulus of 18.3 GPa. Each 1% of volume changes a by 0.63%, b by 0.34% and c by 0.30%, and the angles too.", "The r²SCAN+rVV10 gap changes by −59 meV when squeezed and by +57 meV when stretched, so dE/d ln V is 2.91 eV and dE/dP is −159.6 meV per GPa.", "The least direct gap changes by −39 meV when squeezed and by +37 meV when stretched, so its dE/d ln V is 1.91 eV and its dE/dP is −104.8 meV per GPa.", "The remaining notes are on the crystal's structure and ground state.", "Its volume ends 7% smaller than in the measured structure from which it began. The calculation leaves out thermal and zero-point expansion."]}, "run_times": {"this_property": ["r²SCAN+rVV10 relaxation in a fixed cell, 7 runs (48 atoms, 90 k-points): from 22 s (1 step) to 56 s (7 steps) on 16 vCPUs (AMD EPYC), summing to 4.7 min.", "r²SCAN+rVV10 single point with band energies, 3 runs (48 atoms): from 10 s (24 k-points, bands at 33 k-points) to 14 s (18 k-points, bands at 38 k-points) on 16 vCPUs (AMD EPYC), summing to 36 s.", "Together these used 85 vCPU-minutes."]}}